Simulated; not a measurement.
{"material": "amorphous Si₇₁Y₂₀La₉ oxynitride with 32% N", "nominal_atomic_percent": {"La": 3.46, "N": 19.69, "O": 41.84, "Si": 27.32, "Y": 7.69}, "how_its_cells_were_made": "The learned potential PET-MAD-S 1.6 cooled 6 melts of about 99 atoms (starting temperature 4000 to 4500 K) at 87 to 98 K/ps, with its pressure corrected to DFT's, to 45% of their starting temperature, and then to 300 K in a few ps. VASP, in r²SCAN+rVV10 without spin, then relaxed each glass's atoms and volume at 0 K. Springs kept the hot anions from pairing. So fast a quench leaves more disorder than a real glass has, and the composition may really crystallise or unmix.", "cells": 6, "density": {"method": "The volume that VASP's r²SCAN+rVV10 gave after the learned potential's quench.", "known_error": "It was 4% from the measured density (root mean square) in 45 oxide glasses and dense films.", "g_per_cm3": 3.66}, "thermal_conductivity": {"method": "Calculated by the harmonic theory of Allen and Feldman, in r²SCAN+rVV10 without spin, by our plane-wave PAW DFT code. That relaxed each cell's atoms again at its volume, to 0.003 eV/Å, and found its force constants by perturbation theory, at 500 eV and Γ. They were interpolated to 4×4×4 wavevectors, with the long-ranged forces of the Born charges. A mode's diffusivity sums its couplings to the others by the heat flux, and we gave that sum's delta function a Gaussian's standard deviation of 1.4 to 1.5 meV, which is four spacings of the lower half of the modes. The modes have Bose–Einstein statistics, and the structure is frozen at every temperature. Anharmonicity, the long free paths of sound waves, any electrons' heat and a film's interfaces are left out.", "known_error": "It usually reads low, and it failed its check on films. For about 55 bulk oxide glasses at room temperature, it gave a median 0.8 of the measured value, and 0.65 to 1.1 for eight in ten. About a quarter of those were measured as diffusivities, which we multiplied by our own heat capacities. For 19 oxide and nitride films the median was 0.8 too, but that range was 0.5 to 1.6, and it predicted the changes between one laboratory's films no better than assuming none. In–Zn and In–Ga–Zn oxides read 0.45 to 0.75, and no oxide of Hf or Zr could be checked. Other temperatures are nearly unchecked, and the cold values can be much lower still, as Si₃N₄'s was at 100 K.", "numerical_tests": "In tests on three to fourteen oxide cells each, other k-points, a higher cutoff or HSE06 moved the value at 300 K by under 2%. Twice the atoms moved Al₂O₃'s by 2%, and SiO₂'s by −1 ± 8%. VASP's force constants, with our own sum, agreed within 3% in two cells.", "at_300_k_w_per_m_k": 0.786, "its_standard_error_over_the_cells": 0.02, "by_cell_at_300_k_w_per_m_k": {"1": 0.728, "2": 0.789, "3": 0.74, "4": 0.812, "5": 0.847, "6": 0.799}, "thermal_diffusivity_at_300_k_mm2_per_s": 0.392, "by_temperature_w_per_m_k": {"100 K": 0.375, "150 K": 0.529, "200 K": 0.641, "250 K": 0.724, "300 K": 0.786, "400 K": 0.87, "500 K": 0.923, "600 K": 0.956}}, "minimum_thermal_conductivity": {"method": "Cahill and Pohl's formula, for comparison, with the speeds of sound from Voigt's averages of VASP's r²SCAN+rVV10 elastic constants. For those a learned potential proposed how the ions follow a strain.", "known_error": "For about 75 oxides and nitrides, the value at 300 K was a median 1.0 times the measured one, and 0.7 to 1.6 for eight in ten. Such cells' Young's moduli average about a fifth under the measured ones, so the speeds are probably a tenth low.", "longitudinal_and_transverse_speeds_km_per_s": [6.23, 3.44], "at_300_k_w_per_m_k": 1.1, "at_high_temperature_w_per_m_k": 1.3}, "thermodynamics": {"method": "Our harmonic sums over the same r²SCAN+rVV10 modes of our DFT code, at constant volume.", "known_error": "They weren't checked against measurements. They leave out anharmonicity, expansion, the glass transition and the configurational entropy.", "heat_capacity_j_per_g_k": {"100 K": 0.201, "150 K": 0.313, "200 K": 0.407, "250 K": 0.485, "300 K": 0.549, "400 K": 0.642, "500 K": 0.703, "600 K": 0.744}, "vibrational_entropy_at_300_k_j_per_k_and_mole_of_atoms": 15.3, "zero_point_energy_mev_per_atom": 93.8}, "vibrations": {"method": "Our sums over the same harmonic r²SCAN+rVV10 modes and Allen–Feldman diffusivities of our DFT code, with the cells pooled. A participation ratio is 1 where all atoms share a mode's energy equally.", "known_error": "They weren't checked against measurements. In four cells of various glasses, VASP's wavenumbers agreed within about 5 cm⁻¹ (root mean square). So small a cell describes the lowest band poorly, and overstates a localised mode's participation ratio.", "columns": ["per cent of the modes", "their mean diffusivity in mm²/s", "per cent of the conductivity at 300 K", "their mean participation ratio at Γ", "per cent of the infrared intensity at Γ, by the Born charges of every cell"], "by_wavenumber_per_cm": {"0 to 100": [6.1, 0.705, 17.0, 0.16, 0.8], "100 to 200": [13.6, 0.5, 26.2, 0.31, 3.2], "200 to 300": [13.3, 0.412, 19.6, 0.43, 4.5], "300 to 400": [12.7, 0.354, 14.4, 0.44, 5.5], "400 to 500": [11.7, 0.33, 10.8, 0.42, 9.3], "500 to 600": [7.9, 0.257, 4.8, 0.35, 5.8], "600 to 700": [5.4, 0.194, 2.0, 0.27, 4.7], "700 to 800": [6.2, 0.161, 1.5, 0.22, 10.0], "800 to 900": [6.4, 0.162, 1.2, 0.18, 17.1], "900 to 1000": [7.4, 0.182, 1.2, 0.17, 20.8], "1000 to 1100": [6.3, 0.237, 1.0, 0.15, 12.7], "1100 to 1200": [2.4, 0.152, 0.2, 0.06, 4.6], "1200 to 1300": [0.5, 0.063, 0.0, 0.04, 1.1]}}, "dielectric_response": {"method": "Perturbation theory in r²SCAN+rVV10 by our DFT code, on a shifted 2×2×2 mesh, with the ions' part from the harmonic modes at Γ. One soft mode can dominate that part in a cell, so these are medians over every cell.", "known_error": "These weren't themselves checked against measurements. In 356 oxide cells both constants were a median 2% above those of a method in VASP, whose static constant erred by about 25% against measured oxides. That one was 1.6 to 1.8 times too high for five of nine films with much La or Zr, and only 0.4 to 0.6 of the four highest measured constants, those of Nb₂O₅, SrTa₂O₆, LaLuO₃ and a bismuth borate.", "electronic_dielectric_constant": 3.34, "static_dielectric_constant": 10.6, "mean_born_charges_e": {"La": 3.97, "N": -2.33, "O": -1.99, "Si": 3.19, "Y": 3.74}}, "run_times": ["r²SCAN+rVV10 relaxation, perturbation theory with a field and Allen–Feldman sums in our DFT code, 6 runs (96 to 101 atoms): 357 to 462 s each on 16 vCPUs (AMD EPYC)."]}